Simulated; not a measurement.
{"formula": "OsF6", "space_group": "Pnma", "property": "effective masses", "method": {"name": "r²SCAN+rVV10 without spin–orbit coupling or phonons, as the bare bands' conductivity masses, averaged over each edge's carriers at 300 K", "program": "The DFT code and BoltzTraP2 26.3.1"}, "notes": ["A carrier's mass is the harmonic mean over directions.", "The distance to the next band is the least at one k-point, among the states within 0.1 eV of the edge.", "Spin–orbit coupling on its heavy atoms can change the masses markedly.", "The moments are held in their order, which a real crystal may have lost at 300 K. Another order, even of nearly the same energy, can halve or double a heavy mass.", "Values are capped at 50 mₑ. A heavier mass is only rough, and the interpolation's noise can make it far too light.", "The remaining notes are on the crystal's structure and ground state.", "Without a U, the gap in r²SCAN+rVV10 of a compound with moments on an open d shell can be several times too narrow.", "The magnetic orders were compared without spin–orbit coupling, which is strong on Os, and can change which is lowest.", "r²SCAN+rVV10 can choose the wrong magnetic order, or give one to a crystal that really has none."], "caution": "Some of these results are doubtful; see the notes after them.", "values": {"electron_mass_mₑ": "over 50", "electron_masses_by_direction_mₑ": {"along c": 37, "along a": "over 50", "along b": "over 50"}, "electron_density_of_states_mass_mₑ": 22, "effective_density_of_conduction_states_at_300_K_per_cm3": 2.6e+21, "distance_to_the_next_conduction_band_of_its_spin_eV": 0.0, "hole_mass_mₑ": 31, "hole_masses_by_direction_mₑ": {"along c": 15, "along a": 33, "along b": "over 50"}, "hole_density_of_states_mass_mₑ": 17, "effective_density_of_valence_states_at_300_K_per_cm3": 1.7e+21, "distance_to_the_next_valence_band_of_its_spin_eV": 0.0}, "structure": {"cell": {"a": 9.132, "b": 8.38, "c": 4.82}, "sites": [["Os", "4c", 0.1275, 0.25, 0.0869], ["F", "4c", 0.0079, 0.25, 0.7777], ["F", "4c", 0.247, 0.25, 0.3967], ["F", "8d", 0.0117, 0.0947, 0.242], ["F", "8d", 0.2437, 0.0948, 0.9334]], "relaxed_in": "r²SCAN+rVV10", "starting_structure": "a measured one from the Crystallography Open Database"}, "ground_state": {"method": "r²SCAN+rVV10", "program": "dft", "energy_above_hull_meV_per_atom": 0, "magnetic_order": "antiferromagnetic"}, "notes_on_the_results": {"notes": ["Electrons: 36.9 mₑ along c, 71 along a and over 23000 along b, with a harmonic mean of 73. Their density-of-states mass, with all bands and valleys, is 21.8 mₑ. Two bands of one spin meet at the edge, to within 5 meV.", "Holes: 14.8 mₑ along c, 32.9 along a and over 4900 along b, with a harmonic mean of 30.6. Their density-of-states mass, with all bands and valleys, is 16.9 mₑ. At the edge's own wavevector, the next band of its spin lies 0.01 eV lower. Among the states within 0.1 eV of the edge, that vertical distance falls to zero.", "The gap of these bands, 0.20 eV, is well under HSE06's, 1.66, so their edges may be other states than the real ones, or have other shapes.", "The magnetic cell is twice as large as the crystal's primitive cell. That folds the bands, so the next band can be the same one, brought from another wavevector.", "The remaining notes are on the crystal's structure and ground state.", "Its volume ends 7% smaller than in the measured structure from which it began. The calculation leaves out thermal and zero-point expansion.", "In its magnetic order, a distortion shifts atoms by up to 0.03 Å, which is averaged out in the structure that is given.", "The ground state's band edges weren't searched for again with spin–orbit coupling, so its gap with that may be too wide."], "on_the_method": {"known_error": "We have no test on magnets or on crystals of molecules or on bands as narrow as its electrons' and holes', whose masses depend strongly on the functional, and whose real carriers often hop as small polarons."}}, "run_times": {"this_property": ["r²SCAN+rVV10 single point with band energies, 7 runs (56 atoms, 120 k-points, spin-polarised): from 65 s (bands at 28 k-points) to 4.8 min (bands at 160 k-points) on 16 vCPUs, summing to 21 min.", "BoltzTraP2, band interpolation and Boltzmann transport (56 atoms, 24 bands, 88 irreducible k-points): 5 s on 4 vCPUs (Intel Xeon).", "Together these used 5.7 vCPU-hours."]}}